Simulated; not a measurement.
{"material": "AlN/Al₀.₈₇₅Ga₀.₁₂₅N on AlN(10−10)", "family": "junctions of wurtzite nitrides and oxides", "design": {"substrate": "AlN", "face": "10-10", "first": "AlN", "second": "Al0.875Ga0.125N"}, "junction": "AlN/Al₀.₈₇₅Ga₀.₁₂₅N on AlN(10−10)", "substrate": "AlN", "face": "10-10", "method": "VASP. Each layer is strained to the substrate's lattice and relaxed in r²SCAN+rVV10. Its band edges are HSE06's, plus the shift that spin–orbit coupling gives the valence edge in r²SCAN. A superlattice of the two, relaxed in r²SCAN, lines them up. An alloy's conduction edge is the centre of its lowest unfolded valley.", "check_against_measurements": {"summary": "Against ten measured wurtzite junctions, all with GaN or ZnO as one side, changes in the barrier for holes were worse than predicting none. That comes from ScAlN on GaN, which missed a second-hand value (Jin et al., 2020, as quoted by Lonergan et al., 2026) by 0.79 eV. Our DFT code gives the same barrier within 0.01, and the cause is unchecked. Scandium was left out of these rules after that was seen. The other nine missed by 0.07 on average, where their measured barriers average only 0.11 and none is over 0.25, so they miss the bar too. Of four barriers for electrons, two came out at about half the measured value, and one at over twice it. Larger barriers are unchecked, and the gaps weren't scored.", "properties": {"barrier for electrons": {"bar": "missed, with only four measured junctions against the six needed, which were 0.18 eV off on barriers that average 0.33", "least_change_taken_as_resolved": "0.35 eV"}, "barrier for holes": {"bar": "missed, with an error in a change of 0.25 eV, or 0.09 without one junction with scandium, where predicting no change has 0.17 and the bar is half of that", "least_change_taken_as_resolved": "0.35 eV"}}, "failed": {"barrier for holes, counting one junction with scandium, which was then left out of the family": "an error in a change of 0.25 eV, against a bar of 0.09 and 0.17 for predicting no change"}}, "limits": "The atoms are at rest and the interfaces abrupt. Each layer is taken as coherent and uniform, whether or not it could be grown so. This method's gaps are mostly too small, by up to about 0.3 eV in cubic III–V compounds, 0.5 in cubic II–VI ones and 0.9 in ZnO, so it can close a narrow gap that is really open. An alloy's small cell can split its top valence bands without any strain, which lifts its valence edge. The small cell also mixes the valleys, so the conduction edge can lie 0.3 eV above the cell's lowest level, and is then uncertain by about 0.1.", "definition": "A barrier is the step in energy that a carrier meets in passing from the first layer into the second, as the mean of the superlattice's two interfaces. For electrons it is the second layer's conduction edge less the first's, and for holes the first layer's valence edge less the second's.", "barriers_eV": {"HSE06": {"electrons": -0.235, "holes": -0.103}, "HSE06 with spin–orbit coupling": {"electrons": -0.235, "holes": -0.103}}, "alignment_as_calculated": "of type I, with both carriers in the second layer, though its smaller barrier is near enough to zero for the method's error to change the type", "first_layer": {"material": "AlN", "cell": "four atoms", "unstrained_a_by_Vegards_law_A": 3.102, "mean_strain_in_plane_percent": 0.0, "strain_along_growth_axis_percent": 0.01, "mean_tensile_stress_in_plane_GPa": 0.0, "mean_bond_lengths_A": {"Al–N": 1.888}, "band_gap_eV": {"HSE06": 5.636, "HSE06 with spin–orbit coupling": 5.635}, "HSE06_valleys_above_conduction_edge_eV": {"Γ": [0.0], "U": [0.67, 0.67, 0.67], "K": [0.71], "M": [1.55, 1.55, 1.55]}, "r2SCAN_splitting_of_top_two_valence_bands_eV": 0.223, "structure_before_relaxing": {"cell_A": [[4.97, 0.0, 0.0], [0.0, 3.102, 0.0], [0.0, -1.551, 2.686]], "symbols": ["Al", "N", "Al", "N"], "positions_A": [[1.242, -0.0, 1.791], [3.106, -0.0, 1.791], [3.728, 1.551, 0.895], [0.621, 1.551, 0.895]]}, "structure_after_relaxing": {"cell_A": [[4.97, 0.0, 0.0], [0.0, 3.102, 0.0], [0.0, -1.551, 2.687]], "symbols": ["Al", "N", "Al", "N"], "positions_A": [[1.226, 0.0, 1.791], [3.123, -0.0, 1.791], [3.711, 1.551, 0.895], [0.638, 1.551, 0.896]]}}, "second_layer": {"material": "Al0.875Ga0.125N", "cell": "one special quasirandom structure of 32 atoms", "unstrained_a_by_Vegards_law_A": 3.112, "mean_strain_in_plane_percent": -0.42, "strain_along_growth_axis_percent": 0.24, "mean_tensile_stress_in_plane_GPa": -2.0, "mean_bond_lengths_A": {"Al–N": 1.885, "Ga–N": 1.936}, "band_gap_eV": {"HSE06": 5.298, "HSE06 with spin–orbit coupling": 5.297}, "HSE06_valleys_above_conduction_edge_eV": {"Γ": [0.0], "U": [0.87, 0.89, 0.87], "K": [1.05], "M": [1.66, 1.73, 1.66]}, "r2SCAN_splitting_of_top_two_valence_bands_by_strain_and_the_cells_low_symmetry_eV": 0.168, "structure_before_relaxing": {"cell_A": [[9.94, 0.0, 0.0], [0.0, 6.204, 0.0], [0.0, -3.102, 5.404]], "symbols": ["Al", "N", "Al", "N", "Al", "N", "Al", "N", "Al", "N", "Al", "N", "Al", "N", "Al", "N", "Al", "N", "Al", "N", "Al", "N", "Al", "N", "Al", "N", "Ga", "N", "Ga", "N", "Al", "N"], "positions_A": [[1.242, -0.0, 1.801], [3.106, -0.0, 1.801], [3.728, 1.551, 0.901], [0.621, 1.551, 0.901], [1.242, -1.551, 4.503], [3.106, -1.551, 4.503], [3.728, -0.0, 3.603], [0.621, -0.0, 3.603], [1.242, 3.102, 1.801], [3.106, 3.102, 1.801], [3.728, 4.653, 0.901], [0.621, 4.653, 0.901], [1.242, 1.551, 4.503], [3.106, 1.551, 4.503], [3.728, 3.102, 3.603], [0.621, 3.102, 3.603], [6.212, -0.0, 1.801], [8.076, -0.0, 1.801], [8.698, 1.551, 0.901], [5.591, 1.551, 0.901], [6.212, -1.551, 4.503], [8.076, -1.551, 4.503], [8.698, -0.0, 3.603], [5.591, -0.0, 3.603], [6.212, 3.102, 1.801], [8.076, 3.102, 1.801], [8.698, 4.653, 0.901], [5.591, 4.653, 0.901], [6.212, 1.551, 4.503], [8.076, 1.551, 4.503], [8.698, 3.102, 3.603], [5.591, 3.102, 3.603]]}, "structure_after_relaxing": {"cell_A": [[9.94, 0.0, 0.0], [0.0, 6.204, 0.0], [0.0, -3.102, 5.403]], "symbols": ["Al", "N", "Al", "N", "Al", "N", "Al", "N", "Al", "N", "Al", "N", "Al", "N", "Al", "N", "Al", "N", "Al", "N", "Al", "N", "Al", "N", "Al", "N", "Ga", "N", "Ga", "N", "Al", "N"], "positions_A": [[1.237, 0.008, 1.804], [3.124, 0.006, 1.804], [3.71, 1.551, 0.897], [0.635, 1.551, 0.898], [1.225, -1.551, 4.505], [3.114, -1.551, 4.509], [3.699, -0.004, 3.601], [0.645, -0.002, 3.597], [1.237, 3.094, 1.804], [3.124, 3.096, 1.804], [3.695, 4.653, 0.902], [0.706, 4.653, 0.9], [1.234, 1.551, 4.496], [3.128, 1.551, 4.502], [3.699, 3.106, 3.601], [0.645, 3.104, 3.597], [6.183, 0.003, 1.803], [8.074, 0.034, 1.825], [8.679, 1.551, 0.9], [5.605, 1.551, 0.894], [6.194, -1.551, 4.504], [8.096, -1.551, 4.505], [8.691, -0.007, 3.598], [5.583, -0.037, 3.581], [6.183, 3.099, 1.803], [8.074, 3.068, 1.825], [8.699, 4.653, 0.908], [5.587, 4.653, 0.937], [6.188, 1.551, 4.502], [8.133, 1.551, 4.468], [8.691, 3.109, 3.598], [5.583, 3.139, 3.581]]}}, "superlattice_before_relaxing": {"cell_A": [[9.94, 0.0, 0.0], [0.0, 6.204, 0.0], [0.0, 0.0, 21.553]], "symbols": ["Al", "N", "Al", "N", "Al", "N", "Al", "N", "Al", "N", "Al", "N", "Al", "N", "Al", "N", "Al", "N", "Al", "N", "Al", "N", "Al", "N", "Al", "N", "Al", "N", "Al", "N", "Al", "N", "Al", "N", "Al", "N", "Al", "N", "Al", "N", "Al", "N", "Al", "N", "Al", "N", "Al", "N", "Al", "N", "Al", "N", "Al", "N", "Al", "N", "Al", "N", "Al", "N", "Al", "N", "Al", "N", "Al", "N", "Al", "N", "Al", "N", "Al", "N", "Al", "N", "Al", "N", "Al", "N", "Al", "N", "Al", "N", "Al", "N", "Al", "N", "Al", "N", "Al", "N", "Ga", "N", "Ga", "N", "Al", "N", "Al", "N", "Al", "N", "Al", "N", "Al", "N", "Al", "N", "Al", "N", "Al", "N", "Al", "N", "Al", "N", "Al", "N", "Al", "N", "Al", "N", "Al", "N", "Ga", "N", "Ga", "N", "Al", "N"], "positions_A": [[1.226, -0.0, 1.791], [3.123, -0.0, 1.791], [3.711, 1.551, 0.895], [0.638, 1.551, 0.896], [1.226, 4.653, 4.478], [3.123, 4.653, 4.478], [3.711, 0.0, 3.582], [0.638, -0.0, 3.582], [1.226, 3.102, 7.165], [3.123, 3.102, 7.164], [3.711, 4.653, 6.269], [0.638, 4.653, 6.269], [1.226, 1.551, 9.851], [3.123, 1.551, 9.851], [3.711, 3.102, 8.955], [0.638, 3.102, 8.956], [1.226, 3.102, 1.791], [3.123, 3.102, 1.791], [3.711, 4.653, 0.895], [0.638, 4.653, 0.896], [1.226, 1.551, 4.478], [3.123, 1.551, 4.478], [3.711, 3.102, 3.582], [0.638, 3.102, 3.582], [1.226, 0.0, 7.165], [3.123, -0.0, 7.164], [3.711, 1.551, 6.269], [0.638, 1.551, 6.269], [1.226, 4.653, 9.851], [3.123, 4.653, 9.851], [3.711, -0.0, 8.955], [0.638, -0.0, 8.956], [6.196, -0.0, 1.791], [8.093, -0.0, 1.791], [8.681, 1.551, 0.895], [5.608, 1.551, 0.896], [6.196, 4.653, 4.478], [8.093, 4.653, 4.478], [8.681, 0.0, 3.582], [5.608, -0.0, 3.582], [6.196, 3.102, 7.165], [8.093, 3.102, 7.164], [8.681, 4.653, 6.269], [5.608, 4.653, 6.269], [6.196, 1.551, 9.851], [8.093, 1.551, 9.851], [8.681, 3.102, 8.955], [5.608, 3.102, 8.956], [6.196, 3.102, 1.791], [8.093, 3.102, 1.791], [8.681, 4.653, 0.895], [5.608, 4.653, 0.896], [6.196, 1.551, 4.478], [8.093, 1.551, 4.478], [8.681, 3.102, 3.582], [5.608, 3.102, 3.582], [6.196, 0.0, 7.165], [8.093, -0.0, 7.164], [8.681, 1.551, 6.269], [5.608, 1.551, 6.269], [6.196, 4.653, 9.851], [8.093, 4.653, 9.851], [8.681, -0.0, 8.955], [5.608, -0.0, 8.956], [1.237, 0.008, 12.551], [3.124, 0.006, 12.55], [3.71, 1.551, 11.644], [0.635, 1.551, 11.645], [1.225, 4.653, 15.252], [3.114, 4.653, 15.256], [3.699, 6.2, 14.347], [0.645, 6.202, 14.344], [1.237, 3.094, 12.551], [3.124, 3.096, 12.55], [3.695, 4.653, 11.649], [0.706, 4.653, 11.646], [1.234, 1.551, 15.242], [3.128, 1.551, 15.249], [3.699, 3.106, 14.347], [0.645, 3.104, 14.344], [6.183, 0.003, 12.55], [8.074, 0.034, 12.572], [8.679, 1.551, 11.646], [5.605, 1.551, 11.64], [6.194, 4.653, 15.251], [8.096, 4.653, 15.252], [8.691, 6.197, 14.345], [5.583, 6.167, 14.328], [6.183, 3.099, 12.55], [8.074, 3.068, 12.572], [8.699, 4.653, 11.654], [5.587, 4.653, 11.684], [6.188, 1.551, 15.248], [8.133, 1.551, 15.214], [8.691, 3.109, 14.345], [5.583, 3.139, 14.328], [1.237, 3.11, 17.954], [3.124, 3.108, 17.954], [3.71, 4.653, 17.047], [0.635, 4.653, 17.048], [1.225, 1.551, 20.655], [3.114, 1.551, 20.659], [3.699, 3.098, 19.75], [0.645, 3.1, 19.747], [1.237, 6.196, 17.954], [3.124, 6.198, 17.954], [3.695, 1.551, 17.052], [0.706, 1.551, 17.05], [1.234, 4.653, 20.646], [3.128, 4.653, 20.652], [3.699, 0.004, 19.75], [0.645, 0.002, 19.747], [6.183, 3.105, 17.953], [8.074, 3.136, 17.975], [8.679, 4.653, 17.049], [5.605, 4.653, 17.044], [6.194, 1.551, 20.654], [8.096, 1.551, 20.655], [8.691, 3.095, 19.748], [5.583, 3.065, 19.731], [6.183, 6.201, 17.953], [8.074, 6.17, 17.975], [8.699, 1.551, 17.058], [5.587, 1.551, 17.087], [6.188, 4.653, 20.651], [8.133, 4.653, 20.617], [8.691, 0.007, 19.748], [5.583, 0.037, 19.731]]}, "superlattice_after_relaxing": {"cell_A": [[9.94, 0.0, 0.0], [0.0, 6.204, 0.0], [0.0, 0.0, 21.553]], "symbols": ["Al", "N", "Al", "N", "Al", "N", "Al", "N", "Al", "N", "Al", "N", "Al", "N", "Al", "N", "Al", "N", "Al", "N", "Al", "N", "Al", "N", "Al", "N", "Al", "N", "Al", "N", "Al", "N", "Al", "N", "Al", "N", "Al", "N", "Al", "N", "Al", "N", "Al", "N", "Al", "N", "Al", "N", "Al", "N", "Al", "N", "Al", "N", "Al", "N", "Al", "N", "Al", "N", "Al", "N", "Al", "N", "Al", "N", "Al", "N", "Al", "N", "Al", "N", "Al", "N", "Al", "N", "Al", "N", "Al", "N", "Al", "N", "Al", "N", "Al", "N", "Al", "N", "Al", "N", "Ga", "N", "Ga", "N", "Al", "N", "Al", "N", "Al", "N", "Al", "N", "Al", "N", "Al", "N", "Al", "N", "Al", "N", "Al", "N", "Al", "N", "Al", "N", "Al", "N", "Al", "N", "Al", "N", "Ga", "N", "Ga", "N", "Al", "N"], "positions_A": [[1.226, 0.003, 1.789], [3.119, 0.004, 1.79], [3.709, 1.551, 0.888], [0.635, 1.551, 0.888], [1.224, 4.653, 4.477], [3.121, 4.653, 4.477], [3.708, 0.001, 3.581], [0.636, 0.001, 3.581], [1.224, 3.102, 7.166], [3.12, 3.102, 7.166], [3.708, 4.653, 6.27], [0.636, 4.653, 6.269], [1.223, 1.551, 9.859], [3.119, 1.551, 9.858], [3.709, 3.099, 8.958], [0.636, 3.102, 8.959], [1.226, 3.099, 1.789], [3.119, 3.098, 1.79], [3.698, 4.653, 0.896], [0.647, 4.653, 0.895], [1.224, 1.551, 4.478], [3.12, 1.551, 4.479], [3.708, 3.101, 3.581], [0.636, 3.101, 3.581], [1.224, 0.0, 7.166], [3.12, 0.0, 7.166], [3.708, 1.551, 6.27], [0.636, 1.551, 6.269], [1.236, 4.653, 9.848], [3.13, 4.653, 9.852], [3.709, 0.003, 8.958], [0.636, 0.0, 8.959], [6.195, 0.005, 1.798], [8.092, 0.0, 1.79], [8.679, 1.551, 0.89], [5.609, 1.551, 0.891], [6.193, 4.653, 4.479], [8.091, 4.653, 4.476], [8.679, 0.001, 3.581], [5.606, 0.003, 3.587], [6.193, 3.101, 7.165], [8.091, 3.099, 7.159], [8.678, 4.653, 6.268], [5.606, 4.653, 6.27], [6.193, 1.551, 9.856], [8.093, 1.551, 9.857], [8.68, 3.097, 8.948], [5.604, 3.098, 8.954], [6.195, 3.097, 1.798], [8.092, 3.102, 1.79], [8.693, 4.653, 0.904], [5.588, 4.653, 0.943], [6.194, 1.551, 4.482], [8.091, 1.551, 4.475], [8.679, 3.101, 3.581], [5.606, 3.099, 3.587], [6.193, 0.001, 7.165], [8.091, 0.003, 7.159], [8.68, 1.551, 6.264], [5.604, 1.551, 6.27], [6.183, 4.653, 9.845], [8.073, 4.653, 9.804], [8.68, 0.005, 8.948], [5.604, 0.004, 8.954], [1.237, 0.005, 12.553], [3.127, 0.002, 12.551], [3.711, 1.551, 11.651], [0.637, 1.551, 11.653], [1.226, 4.653, 15.254], [3.115, 4.653, 15.256], [3.701, 6.198, 14.348], [0.647, 6.201, 14.345], [1.237, 3.097, 12.553], [3.127, 3.1, 12.551], [3.709, 4.653, 11.649], [0.697, 4.653, 11.648], [1.236, 1.551, 15.243], [3.131, 1.551, 15.248], [3.701, 3.108, 14.348], [0.647, 3.105, 14.345], [6.184, -0.002, 12.542], [8.074, 0.033, 12.573], [8.68, 1.551, 11.652], [5.603, 1.551, 11.646], [6.196, 4.653, 15.25], [8.097, 4.653, 15.254], [8.693, 6.196, 14.346], [5.585, 6.164, 14.322], [6.184, 3.104, 12.542], [8.074, 3.069, 12.573], [8.686, 4.653, 11.643], [5.607, 4.653, 11.637], [6.19, 1.551, 15.243], [8.136, 1.551, 15.216], [8.693, 3.11, 14.346], [5.585, 3.142, 14.322], [1.24, 3.11, 17.953], [3.127, 3.108, 17.952], [3.712, 4.653, 17.046], [0.636, 4.653, 17.048], [1.227, 1.551, 20.647], [3.117, 1.551, 20.651], [3.701, 3.101, 19.749], [0.646, 3.1, 19.744], [1.24, 6.196, 17.953], [3.127, 6.198, 17.952], [3.699, 1.551, 17.052], [0.708, 1.551, 17.05], [1.224, 4.653, 20.649], [3.121, 4.653, 20.652], [3.701, 0.001, 19.749], [0.646, 0.002, 19.744], [6.186, 3.107, 17.952], [8.076, 3.139, 17.98], [8.681, 4.653, 17.051], [5.606, 4.653, 17.042], [6.196, 1.551, 20.649], [8.095, 1.551, 20.649], [8.693, 3.101, 19.755], [5.587, 3.069, 19.732], [6.186, 6.199, 17.952], [8.076, 6.167, 17.98], [8.7, 1.551, 17.063], [5.591, 1.551, 17.086], [6.203, 4.653, 20.657], [8.154, 4.653, 20.662], [8.693, 0.001, 19.755], [5.587, 0.033, 19.732]]}, "run_times": ["r²SCAN+rVV10 relaxation of a strained layer in VASP, 2 runs (4 to 32 atoms): 80 to 843 s each on 16 vCPUs (AMD EPYC, Intel Xeon).", "r²SCAN and HSE06 levels of a strained layer in VASP, 2 runs (4 to 32 atoms): 66 to 850 s each on 16 vCPUs (AMD EPYC, Intel Xeon).", "r²SCAN levels of a strained layer, without and with spin–orbit coupling, in VASP, 2 runs (4 to 32 atoms): 36 to 291 s each on 16 vCPUs (AMD EPYC).", "r²SCAN relaxation of the superlattice in VASP (128 atoms): 464 s on 60 vCPUs (AMD EPYC)."]}